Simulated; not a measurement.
{"formula": "C10H13BiI2O2", "space_group": "C2/c", "property": "effective masses", "method": {"name": "r²SCAN+rVV10 without spin–orbit coupling or phonons, as the bare bands' conductivity masses, averaged over each edge's carriers at 300 K", "program": "The DFT code and BoltzTraP2 26.3.1", "known_error": "We have no test on crystals of molecules or on bands as narrow as its electrons', whose masses depend strongly on the functional, and whose real carriers often hop as small polarons."}, "notes": ["A carrier's mass is the harmonic mean over directions.", "The distance to the next band is the least at one k-point, among the states within 0.1 eV of the edge.", "Spin–orbit coupling on its heavy atoms can change the masses markedly.", "Values are capped at 50 mₑ. A heavier mass is only rough, and the interpolation's noise can make it far too light.", "Coordinates of k are in the reciprocal axes of the conventional cell.", "The remaining notes are on the crystal's structure and ground state.", "In a crystal of molecules, the gap in r²SCAN+rVV10 was typically 35 to 45% narrower than by G₀W₀ in our tests.", "With spin–orbit coupling a gap in r²SCAN+rVV10 is usually too narrow, so it needn't be nearer the real one than the gap without."], "values": {"electron_mass_mₑ": 6.3, "electron_masses_by_direction_mₑ": {"along c": 2.9, "along b": 8.4, "normal to the bc plane": "over 50"}, "electron_density_of_states_mass_mₑ": 9.7, "effective_density_of_conduction_states_at_300_K_per_cm3": 7.6e+20, "conduction_bottom_at": "near k = (0.14, 0.43, 0.3)", "distance_to_the_next_conduction_band_eV": 0.0, "hole_mass_mₑ": 2.6, "hole_masses_by_direction_mₑ": {"at 5° from the normal to the ab plane": 1.4, "at 5° from a": 2.9, "along b": 14}, "hole_density_of_states_mass_mₑ": 4.8, "effective_density_of_valence_states_at_300_K_per_cm3": 2.6e+20, "valence_top_at": "zone-boundary point k = (0.5, 0.5, −0.5)", "distance_to_the_next_valence_band_eV": 0.0}, "structure": {"cell": {"a": 15.158, "b": 11.847, "c": 8.618, "beta": 116.4}, "sites": [["H", "4e", 0, 0.1485, 0.25], ["H", "8f", 0.122, 0.0456, 0.5032], ["H", "8f", 0.1105, 0.1911, 0.1449], ["H", "8f", 0.1751, 0.3779, 0.2244], ["H", "8f", 0.2113, 0.1436, 0.1103], ["H", "8f", 0.225, 0.4428, 0.0938], ["H", "8f", 0.2184, 0.1816, 0.7839], ["C", "4e", 0, 0.0569, 0.25], ["C", "4e", 0, 0.8231, 0.25], ["C", "8f", 0.069, 0.0012, 0.8924], ["C", "8f", 0.0686, 0.1188, 0.8932], ["C", "8f", 0.1386, 0.1834, 0.0479], ["C", "8f", 0.2123, 0.363, 0.1427], ["Bi", "4e", 0, 0.6347, 0.25], ["O", "8f", 0.1508, 0.2956, 0.9953], ["I", "8f", 0.0976, 0.3523, 0.5066]], "relaxed_in": "r²SCAN+rVV10", "starting_structure": "a measured one from the Crystallography Open Database"}, "ground_state": {"method": "r²SCAN+rVV10", "program": "dft", "energy_above_hull_meV_per_atom": 194, "magnetic_order": "none"}, "notes_on_the_results": {"notes": ["Electrons, whose edge lies at a point near k = (0.14, 0.43, 0.3): 2.86 mₑ along c, 8.43 along b and 130 normal to the bc plane, with a harmonic mean of 6.30. Their density-of-states mass, with all bands and valleys, is 9.70 mₑ. At the edge's own wavevector, the next band lies 0.17 eV higher. Among the states within 0.1 eV of the edge, that vertical distance falls to zero."]}, "run_times": {"this_property": ["r²SCAN+rVV10 single point with band energies, 7 runs (56 atoms, 18 k-points): from 11 s (bands at 1 k-point) to 2.2 min (bands at 320 k-points) on 16 vCPUs (Intel Xeon), summing to 6.8 min.", "BoltzTraP2, band interpolation and Boltzmann transport (56 atoms, 9 bands, 585 irreducible k-points): 9 s on 4 vCPUs (AMD EPYC).", "Together these used 1.8 vCPU-hours."]}}